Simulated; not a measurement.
{"series": "W(CO)5*, on the clean faces of conductors", "what_changes": "the face", "about": "These values are gathered from the members' own records, and the series may have further members that aren't given here. A pair of members is compared in the methods that have both. The methods disagree on it if two put it in opposite orders, each by more than any stated margin, and it's otherwise too close to tell if one is within that margin. Signs are counted likewise. A percentage is null where the mean size is within the margin. Agreement between methods doesn't show that they're right.", "quantities": [{"quantity": "the energy of W(solid) + 5 CH4(g) + 5 H2O(g) → W(CO)5* + 15 H2(g), in eV", "methods_and_checks": ["Plane-wave PAW DFT. rev-vdW-DF2 made the structures and vibrations, from starts that learned potentials proposed, and r²SCAN+rVV10, optB88-vdW and RPBE are single points on those structures. optB88-vdW is close kin to rev-vdW-DF2, so their agreement shows little, and RPBE has no dispersion, so it binds large fragments too weakly. A star marks what is adsorbed. Each fragment is alone in its cell on a clean face, where a film that grows is crowded and rough. Energies are electronic, with no zero-point energy unless they say so. Against 9 binding energies of H, O and small molecules on Ru, Rh and Ir, derived from measurements, the mean absolute error was 0.33 eV (29% of the mean size) in rev-vdW-DF2, 0.49 (43%) in r²SCAN+rVV10, 0.33 (29%) in optB88-vdW and 0.29 (25%) in RPBE. In rev-vdW-DF2, all of them were too strong. RPBE's error is mostly that of NH₃ and two alkanes, which it binds too weakly or not at all. In rev-vdW-DF2, 7 differences between them of over 0.2 eV (0.61 on average) were 25% off, and 100% had the right sign. So rev-vdW-DF2 missed our pass mark (0.2 eV and 25%, with differences under 50% off and 85% right in sign). Trends between faces are barely tested. No measured case had a halogen, a precursor or a large ligand, or was on Mo or a compound. In all 26 whole reactions that were checked against tabulated enthalpies (of metal halides, carbonyls and RuO₄), all four methods put the way from the gaseous precursor to the film too far uphill, by a mean 1.6 to 1.9 eV a molecule (47% to 57% of the mean size). Their spread doesn't show this error, and how it's shared among the steps is unknown."], "members": [{"member": "W(110)", "rev-vdW-DF2": 4.63, "r²SCAN+rVV10": 5.4, "optB88-vdW": 4.4, "RPBE": 7.2}, {"member": "tetragonal WSi₂(112)", "rev-vdW-DF2": 8.5, "r²SCAN+rVV10": 9.67, "optB88-vdW": 7.88, "RPBE": 10.34}], "agreement": {"margin": 0.05, "all methods but RPBE": {"on_each_member's_sign": {"agree": 2, "disagree": 0}, "on_each_pair's_order": {"agree": 1, "disagree": 0}}, "all methods": {"on_each_member's_sign": {"agree": 2, "disagree": 0}, "on_each_pair's_order": {"agree": 1, "disagree": 0}}, "r²SCAN+rVV10 against rev-vdW-DF2": {"on_each_member's_sign": {"agree": 2, "disagree": 0}, "on_each_pair's_order": {"agree": 1, "disagree": 0}, "mean_difference": 0.97, "mean_absolute_difference_as_percent_of_the_mean_size": 14.8, "mean_absolute_difference_in_changes_between_members_as_percent_of_their_mean_size": 10.3}, "optB88-vdW against rev-vdW-DF2": {"on_each_member's_sign": {"agree": 2, "disagree": 0}, "on_each_pair's_order": {"agree": 1, "disagree": 0}, "mean_difference": -0.425, "mean_absolute_difference_as_percent_of_the_mean_size": 6.5, "mean_absolute_difference_in_changes_between_members_as_percent_of_their_mean_size": 10.1}, "RPBE against rev-vdW-DF2": {"on_each_member's_sign": {"agree": 2, "disagree": 0}, "on_each_pair's_order": {"agree": 1, "disagree": 0}, "mean_difference": 2.21, "mean_absolute_difference_as_percent_of_the_mean_size": 33.6, "mean_absolute_difference_in_changes_between_members_as_percent_of_their_mean_size": 18.9}}}]}